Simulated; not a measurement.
{"property": "binding energies and charge levels of a defect pair", "host": "wurtzite GaN", "formula": "GaN", "space_group": "P6_3mc", "defect": "C on a site of Ga next to Mg on a site of Ga", "symbol": "C_Ga–Mg_Ga", "method": "The defects' values and the gaps are calculated by DFT, and not measured. The main ones are the hybrid HSE06's, with r²SCAN's beside them where those were obtained. The program is the DFT code, a plane-wave PAW code, at 420 eV, with one mean-value k-point in each supercell. In every functional the cell is held at r²SCAN's lattice, and the host's sites and the distances between them are r²SCAN's. At each charge r²SCAN relaxed many starts in the small cell (sites, bonds made or broken, spins and random moves), and the best of those in the main cell. HSE06 then relaxed the best few at the charges that might be stable, with further starts where a carrier might settle on one atom. Charged cells have Kumagai and Oba's correction (Phys. Rev. B 89, 195205), by our own code, with the static permittivity. Band edges are the perfect crystal's in the same functional, a hybrid's from a coarse mesh plus r²SCAN's change to a fine one, and they aren't shifted to the measured gap. As a check of the size, r²SCAN's lowest structures were relaxed again in the large cell. There is no spin–orbit coupling, dispersion term or vibrational energy. Each run's spin is collinear and fixed. Open shells with no net spin were tried only on dangling bonds in a covalent crystal, or where some moments had turned over by themselves. Holes on separate anions were mostly tried only with parallel spins, so their net spin is undecided.", "known_error": "Against 60 measured levels of pairs, most of them in Si and none a deep one in an oxide, this method's HSE06 missed by 0.09 eV on average and by at most 0.42, so close levels or spins may be in the wrong order, and 14 of the 60 came out metastable or at or beyond a band's edge. Against 18 measured binding energies HSE06 missed by 0.21 eV on average and by at most 0.74, nearly always binding too strongly. Other functionals' values weren't checked against measurements. Levels in wide-gap oxides and nitrides are probably less sure, since they move with the share of exact exchange. The large cell moved about 95% of r²SCAN's levels and bindings by 0.09 eV or less, though it tends to move a layered host's further. Searching 61 defects again, with three times the random moves, found a lower state in HSE06 for 5 of them, by 0.2 to 0.5 eV, and at 7 of 183 stable charges.", "definitions": "The two parts are nearest neighbours of their kinds of site, and an interstitial lies beside its partner or on an atom beside it. A binding energy is the separate parts' energy less the pair's, so it's positive where they attract. At a fixed charge the parts share it in the cheapest way that their counted states allow, which may leave a hole (h⁺) or an electron (e⁻) to the crystal. At a given Fermi level each has its own stable charge, and electrons come and go at that level. A neutral defect is the lowest of its neutral state and its charged ones with their carriers given to the crystal, at the band's edge or self-trapped. Each charge has the lowest sites, shape and spin that were found for it, so a level may join states on unlike sites. Levels are thermodynamic. Stable charges, structures and unlabelled values are HSE06's. A level at or just beyond an edge is of a localised state, and may lie inside the real gap, above all where HSE06's is too narrow. Another functional's values are for the same charges, from its own valence band, and may lie outside its own gap. They're left out where no such state was obtained in it, or its lowest isn't counted. A state isn't counted if a carrier has over 30% of its weight spread on the far half of the atoms, so shallow, hydrogen-like levels are missing, and such a donor or acceptor shows as charged across the gap. Nor is one in which the host breaks down at an extreme charge, by joining its anions with more holes than the parts bring or by further atoms leaving their sites, though most that have a milder charge's shape do count, as do most pairs with v_O at +2. Such states weren't searched in full. A state's energy is its cell's less the perfect cell's, with its electrons exchanged at the valence band's top and no reservoir for its atoms. Its nearest atoms are in Å from its middle. An atom's moment is the spin in its share of the cell, which can be a neighbour's dangling bond's. A small v is a vacancy.", "notes_with_values_in_HSE06_unless_they_name_another_method": [], "band_gap_eV": {"HSE06": 3.2, "r2SCAN": 2.35}, "binding_energies": {"at_fixed_charge": [{"reaction": "C_Ga(+2) + Mg_Ga(-1) → C_Ga–Mg_Ga(+1)", "binding_eV": {"HSE06": 1.44, "r2SCAN": 1.4, "r2SCAN_in_the_large_cell": 1.38}}, {"reaction": "C_Ga(+1) + Mg_Ga(-1) → C_Ga–Mg_Ga(0)", "binding_eV": {"HSE06": 0.66, "r2SCAN": 0.71, "r2SCAN_in_the_large_cell": 0.68}}], "by_fermi_level_in_HSE06": [{"fermi_level": "the valence band's top", "reaction": "C_Ga(+2) + Mg_Ga(0) + e⁻ → C_Ga–Mg_Ga(+1)", "binding_eV": {"HSE06": 1.31}}, {"fermi_level": "mid-gap", "reaction": "C_Ga(+1) + Mg_Ga(-1) → C_Ga–Mg_Ga(0)", "binding_eV": {"HSE06": 0.66}}, {"fermi_level": "the conduction band's bottom", "reaction": "C_Ga(+1) + Mg_Ga(-1) → C_Ga–Mg_Ga(0)", "binding_eV": {"HSE06": 0.66}}], "between_neutral_defects_in_HSE06": {"binding_eV": {"HSE06": 3.73}, "with_their_carriers_in_the_crystal": ["C_Ga(+1)"]}, "further_apart_in_r2SCAN": {"charge": 0, "about": "Some pairings beyond nearest neighbours, on the nearest pair's kinds of site, each relaxed once at its spin, with no search. A negative energy means that it's bound more strongly.", "pairings": [{"sites_apart_Å": 4.5, "energy_above_the_nearest_pair_eV": {"r2SCAN": 0.37}}, {"sites_apart_Å": 4.5, "energy_above_the_nearest_pair_eV": {"r2SCAN": 0.38}}, {"sites_apart_Å": 4.5, "energy_above_the_nearest_pair_eV": {"r2SCAN": 0.4}}, {"sites_apart_Å": 4.5, "energy_above_the_nearest_pair_eV": {"r2SCAN": 0.41}}]}}, "stable_charges_in_HSE06": [1, 0], "charge_transition_levels": [{"transition": "(+1/0)", "above_valence_band_eV": {"HSE06": 0.94, "r2SCAN": 0.41, "r2SCAN_in_the_large_cell": 0.44}, "below_conduction_band_in_HSE06_eV": 2.26}], "parts_alone": {"C_Ga": {"stable_charges_in_HSE06": [2, 1], "charge_transition_levels": [{"transition": "(+2/+1)", "above_valence_band_eV": {"HSE06": 0.16, "r2SCAN": -0.27, "r2SCAN_in_the_large_cell": -0.27}, "below_conduction_band_in_HSE06_eV": 3.04}]}, "Mg_Ga": {"stable_charges_in_HSE06": [0, -1], "charge_transition_levels": [{"transition": "(0/-1)", "above_valence_band_eV": {"HSE06": 0.13}, "below_conduction_band_in_HSE06_eV": 3.07}]}}, "states": [{"method": "HSE06", "charge": 2, "stable_for_fermi_levels_eV": null, "net_spin_μB": 0, "structure": "One C lies 0.62 Å from a 4-fold site of Ga, with 3 N at 1.37 to 1.42 Å. One Mg lies on a 4-fold site of Ga, with 4 N at 2.02 to 2.30 Å. Those two atoms are 3.32 Å apart.", "energy_eV": {"HSE06": 5396.297}, "of_which_Kumagai_Oba_correction_eV": 0.302}, {"method": "HSE06", "charge": 1, "stable_for_fermi_levels_eV": [0.0, 0.94], "net_spin_μB": 1, "structure": "One C lies 0.63 Å from a 4-fold site of Ga, with 3 N at 1.36 to 1.42 Å. One Mg lies on a 4-fold site of Ga, with 4 N at 2.01 to 2.32 Å. Those two atoms are 3.34 Å apart. Its largest moments, in μB, are 0.86 on N.", "energy_eV": {"HSE06": 5395.166}, "of_which_Kumagai_Oba_correction_eV": 0.048, "nearest_atoms": ["C 0.00 -1.21 -1.16", "Mg 0.00 1.21 1.16", "N 0.00 -0.90 0.17", "N 1.23 -1.47 -1.82", "N -1.23 -1.46 -1.82", "N -1.67 2.18 0.60", "N 1.67 2.19 0.59", "N 0.00 1.21 3.22", "N 0.00 1.54 -2.05"], "next_state_found": {"method": "HSE06", "higher_by_eV": {"HSE06": 0.3}, "net_spin_μB": 1, "structure": "One C lies 0.53 Å from a 4-fold site of Ga, with 3 N at 1.37 to 1.43 Å. One Mg lies on a 4-fold site of Ga, with 4 N at 2.00 to 2.21 Å. Those two atoms are 2.80 Å apart. Its largest moments, in μB, are 0.85 on N."}}, {"method": "HSE06", "charge": 0, "stable_for_fermi_levels_eV": [0.94, 3.2], "net_spin_μB": 0, "structure": "One C lies 0.60 Å from a 4-fold site of Ga, with 3 N at 1.37 to 1.43 Å. One Mg lies on a 4-fold site of Ga, with 4 N at 2.01 to 2.30 Å. Those two atoms are 3.28 Å apart.", "energy_eV": {"HSE06": 5396.103}, "of_which_Kumagai_Oba_correction_eV": 0, "nearest_atoms": ["C 0.00 -1.19 -1.13", "Mg 0.00 1.19 1.13", "N 0.00 -0.93 0.21", "N 1.23 -1.49 -1.78", "N -1.24 -1.49 -1.78", "N -1.68 2.18 0.62", "N 1.67 2.18 0.61", "N 0.00 1.20 3.23", "N 0.00 1.35 -1.95"], "next_state_found": {"method": "HSE06", "higher_by_eV": {"HSE06": 0.03}, "net_spin_μB": 0, "structure": "One C lies on a 4-fold site of Ga, with 4 N at 1.50 to 1.60 Å. One Mg lies on a 4-fold site of Ga, with 4 N at 2.01 to 2.15 Å. Those two atoms are 3.14 Å apart."}}, {"method": "HSE06", "charge": -1, "stable_for_fermi_levels_eV": null, "net_spin_μB": 1, "structure": "One C lies 0.57 Å from a 4-fold site of Ga, with 3 N at 1.44 to 1.48 Å. One Mg lies on a 4-fold site of Ga, with 4 N at 2.03 to 2.18 Å. Those two atoms are 3.22 Å apart. Its largest moments, in μB, are 0.59 on C.", "energy_eV": {"HSE06": 5399.678}, "of_which_Kumagai_Oba_correction_eV": 0.279}], "search": {"charges_tried": [-2, -1, 0, 1, 2, 3, 4], "r2SCAN_relaxations_in_the_small_cell": 449, "r2SCAN_relaxations_in_the_main_cell": 39, "HSE06_relaxations": 12}, "host_crystal": {"lattice": "relaxed in r²SCAN", "primitive_cell_Å": ["3.1830 0.0000 0.0000", "-1.5915 2.7566 0.0000", "0.0000 0.0000 5.1833"], "atoms_Å": ["Ga 0.0000 1.8377 0.0001", "Ga 1.5915 0.9189 2.5917", "N 0.0000 1.8377 1.9530", "N 1.5915 0.9189 4.5447"], "static_permittivity_in_r2SCAN_xx_yy_zz": [9.6, 9.6, 10.6], "supercells": {"small": {"atoms": 72, "nearest_image_Å": 9.9}, "main": {"atoms": 156, "nearest_image_Å": 12.6, "matrix": [[3, -1, 1], [-2, -3, 2], [1, -2, -2]], "k_point": [0.23, 0.27, 0.25]}, "large": {"atoms": 312, "nearest_image_Å": 16.4}}}, "run_times": ["search of many r²SCAN relaxations, four at a time, in the small cell, 11 runs (72 atoms): 765 to 1,591 s each on 16 vCPUs (AMD EPYC).", "r²SCAN relaxation, in the main cell, 44 runs: 49 to 297 s each on 8 vCPUs (AMD EPYC, Intel Xeon).", "HSE06 band edges, in the primitive cell (4 atoms): 11 s on 32 vCPUs (AMD EPYC).", "r²SCAN band edges, in the primitive cell, 2 runs (4 atoms): 6 to 9 s each on 32 vCPUs (AMD EPYC).", "HSE06 relaxation, in the main cell, 13 runs: 6 to 13 s each on one H100.", "r²SCAN relaxation, in the large cell: 58 s on 32 vCPUs (AMD EPYC).", "r²SCAN relaxation, in the large cell, 2 runs: 6 to 9 s each on one H100."]}